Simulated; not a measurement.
{"formula": "Ti2I3Br3", "space_group": "P-62m", "property": "altermagnetism and spin splitting", "method": {"name": "r²SCAN+U+rVV10 (U = 1.4 eV on Ti)", "program": "dft", "known_error": "Its classing of a given order agreed with a second analysis for all 137 antiferromagnets in our tests, so it is as sure as the calculated order and structure."}, "notes": ["The values leave out spin–orbit coupling.", "The remaining notes are on the crystal's structure and ground state.", "In our tests on five chlorides and bromides, the gap in r²SCAN with a U was up to 1.5 eV too narrow.", "r²SCAN+U+rVV10 can choose the wrong magnetic order, or give one to a crystal that really has none.", "A U can give moments to a compound with one d electron that really has none, as it does the metal SrVO₃, and VO₂, whose ions really pair."], "caution": "Some of these results are doubtful; see the notes after them.", "structure": {"cell": {"a": 6.984, "c": 6.396}, "sites": [["Ti", "2e", 0, 0, 0.2574], ["I", "3f", 0.325, 0, 0], ["Br", "3g", 0.7016, 0, 0.5]], "relaxed_in": "r²SCAN+U+rVV10 (U = 1.4 eV on Ti)", "starting_structure": "a calculated one from the Open Quantum Materials Database"}, "values": {"is_altermagnet": false, "largest_spin_moment_within_a_sphere_μB": 0.83, "best_other_order_less_best_altermagnet_meV_per_magnetic_atom": -0.4}, "ground_state": {"method": "r²SCAN+U+rVV10", "program": "dft", "energy_above_hull_meV_per_atom": 26, "magnetic_order": "antiferromagnetic"}, "notes_on_the_results": {"notes": ["In the calculated order, spins are opposed in all of the Ti–Ti pairs at 3.10 Å and in all at 3.29 Å. The real crystal's pattern can be another.", "It isn't an altermagnet, since a translation takes one spin's atoms to the other's, which makes the two spins' bands the same at every k-point. Of the orders that were searched, the best altermagnet lies within 0.5 meV per Ti of it, which is too close to rank. That compares the best order of each sort on the structure and k-points of the search's rougher runs, and so leaves out what each gains by relaxing."]}}